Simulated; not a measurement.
{"formula": "TiSnF6", "space_group": "C2/c", "property": "spin–orbit splittings at the band edges", "method": {"name": "r²SCAN with spin–orbit coupling", "program": "dft", "known_error": "In our tests on 11 semiconductors with no atom heavier than tellurium, r²SCAN's split-off energies were typically 5% under the measured ones (in Carrier and Wei, arXiv:cond-mat/0403409), while its gaps are usually too narrow, and its spin splittings have had only one test against measurement (Sakano et al., arXiv:1205.3005)."}, "notes": ["The bands, and so the gap, were made self-consistent with spin–orbit coupling, with no atom moved.", "The crystal has an inversion, which with time reversal keeps every level twofold, so no band's spins are split.", "Coordinates of k are in the reciprocal axes of the conventional cell.", "The remaining notes are on the crystal's structure and ground state.", "The gap of a halide in r²SCAN is typically 25 to 35% too narrow, by our tests."], "caution": "The crystal's structure or ground state is in some doubt; see the notes after the results.", "structure": {"cell": {"a": 9.748, "b": 5.015, "c": 9.907, "beta": 103.46}, "sites": [["Ti", "4c", 0.25, 0.25, 0], ["Sn", "4e", 0, 0.2419, 0.25], ["F", "8f", 0.0925, 0.417, 0.8781], ["F", "8f", 0.1435, 0.0523, 0.4975], ["F", "8f", 0.1868, 0.3753, 0.1545]], "relaxed_in": "r²SCAN", "starting_structure": "a guess, made by putting other elements into another crystal's structure, and relaxing or resizing it with learned potentials"}, "values": {"r²SCAN_gap_without_the_coupling_eV": 2.99, "r²SCAN_gap_with_the_coupling_eV": 2.99, "valence_top_at": "zone-boundary point k = (0.5, 0.5, −0.5)", "conduction_bottom_at": "Γ", "valence_spin_splitting_meV": 0, "valence_spin_splitting_coefficient_α_eV_Å": 0, "conduction_spin_splitting_meV": 0, "conduction_spin_splitting_coefficient_α_eV_Å": 0}, "ground_state": {"method": "r²SCAN", "program": "dft", "energy_above_hull_meV_per_atom": 7, "magnetic_order": "none"}, "notes_on_the_results": {"notes": ["Without the coupling, neither edge is a threefold level that lies clear of the other bands, so no split-off energy is given.", "The remaining notes are on the crystal's structure and ground state.", "The crystal lies 7 meV per atom above another structure of this formula, one from our own calculations in space group P-1."]}, "run_times": {"this_property": ["r²SCAN+SOC single point with band energies (16 atoms, 50 k-points, with a search for the band edges over many further k-points): 19 s on 16 vCPUs (AMD EPYC)."]}}